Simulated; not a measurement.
{"formula": "LiZrIrGe", "space_group": "F-43m", "property": "relaxed structure and formation energy", "method": {"name": "r²SCAN", "program": "dft", "known_error": "On alloys and other crystals with few anions or none in our tests, it missed measured formation enthalpies by 0.05 eV per atom and volumes by 1.5% on average. Its competing phases and elements may have used any of our builds. Put on one zero, their energies agreed within 0.13 meV per atom in nine of ten, but about one magnetic run in fifty ended in another state."}, "notes": ["A learned potential took the relaxation's first steps, and DFT finished it. No distortion of lower symmetry was looked for, except any that an order of spins or orbitals brings, so the crystal may be unstable against one.", "The values with spin–orbit coupling rest on a further run, with no atom moved. All the others leave it out.", "The hull is built from a list of measured and predicted phases of these elements, in the same method. Most of those were relaxed by a learned potential and then loosely by DFT, which in a few left the potential's cell as it was.", "In our tests the cohesive energies of 22 transition metals missed by 0.4 eV per atom on average, and a compound carries its elements' errors in proportion.", "Our list of phases has no other structure of this formula, so none was compared.", "In an intermetallic compound, boride, carbide or silicide of a transition metal, the gap in r²SCAN can be too wide as well as too narrow."], "values": {"formation_energy_eV_per_atom": -0.831, "energy_above_hull_meV_per_atom": 0, "cohesive_energy_eV_per_atom": 5.4, "band_gap_eV": 1.84, "gap_is_direct": false, "least_direct_gap_eV": 2.29, "density_g_per_cm3": 9.87, "volume_Å3_per_atom": 15.27, "magnetic_order": "none", "formation_energy_with_spin_orbit_eV_per_atom": -0.824, "band_gap_with_spin_orbit_eV": 1.84, "least_direct_gap_with_spin_orbit_eV": 2.2, "dimensions_of_bonding": 3, "is_polar": false, "nearest_neighbours_Å": {"Li–Ge": 2.71, "Li–Zr": 2.71, "Zr–Ir": 2.71}, "neighbours": {"Li": "4 Zr at 2.71 Å, 4 Ge at 2.71 Å and 6 Ir at 3.13 Å", "Zr": "4 Li at 2.71 Å, 4 Ir at 2.71 Å and 6 Ge at 3.13 Å", "Ir": "4 Zr at 2.71 Å, 4 Ge at 2.71 Å and 6 Li at 3.13 Å", "Ge": "4 Li at 2.71 Å, 4 Ir at 2.71 Å and 6 Zr at 3.13 Å"}, "lowest_mixture_of_other_formulas": [{"formula": "ZrIrGe", "space_group": "Pnma", "share_of_atoms": 0.55, "formation_energy_eV_per_atom": -0.968, "structure_is_from": "the Materials Project"}, {"formula": "Li15Ge4", "space_group": "I-43d", "share_of_atoms": 0.317, "formation_energy_eV_per_atom": -0.357, "structure_is_from": "the Materials Project"}, {"formula": "ZrIr", "space_group": "Cmcm", "share_of_atoms": 0.133, "formation_energy_eV_per_atom": -0.972, "structure_is_from": "the Materials Project"}], "energy_above_that_mixture_meV_per_atom": -56}, "structure": {"cell": {"a": 6.251}, "sites": [["Li", "4a", 0, 0, 0], ["Zr", "4c", 0.25, 0.25, 0.25], ["Ir", "4b", 0.5, 0.5, 0.5], ["Ge", "4d", 0.75, 0.75, 0.75]], "relaxed_in": "r²SCAN", "before_relaxation": {"source": "a calculated one from the Alexandria database", "space_group": "F-43m", "cell": {"a": 6.296}, "sites": [["Li", "4a", 0, 0, 0], ["Zr", "4c", 0.25, 0.25, 0.25], ["Ir", "4b", 0.5, 0.5, 0.5], ["Ge", "4d", 0.75, 0.75, 0.75]]}}, "notes_on_the_results": {"notes": ["The formation energy is relative to bcc Li, ω-Zr (lower in r²SCAN than its usual form), fcc Ir and diamond Ge.", "No moments survive from a start with parallel spins.", "The band gap is indirect, from L to X. The least direct gap lies at W."]}, "run_times": {"relaxation_and_ground_state": ["The learned potential PET-MAD, first guess at the structure, which DFT may not use (4 atoms): 8 s on 4 vCPUs (AMD EPYC).", "r²SCAN single point, 3 runs (4 atoms): from 2 s (9×9×9 k-mesh) to 8 s (5×5×5 k-mesh, spin-polarised) on 4 vCPUs, summing to 15 s.", "r²SCAN relaxation (4 atoms, 5×5×5 k-mesh, 4 steps): 3 s on 4 vCPUs (AMD EPYC).", "r²SCAN single point with band energies, 2 runs (4 atoms, 5×5×5 k-mesh): 2 s (bands at 21 k-points) and 3 s (bands at 47 k-points) on 4 vCPUs (AMD EPYC).", "r²SCAN+SOC single point with band energies (4 atoms, 5×5×5 k-mesh, bands at 9 k-points): 5 s on 4 vCPUs (AMD EPYC).", "Together these used 2.4 vCPU-minutes."]}}